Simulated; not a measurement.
{"formula": "LaCuAg", "space_group": "C2/m", "property": "relaxed structure and formation energy", "method": {"name": "r²SCAN", "program": "dft", "known_error": "On alloys and other crystals with few anions or none in our tests, it missed measured formation enthalpies by 0.05 eV per atom and volumes by 1.5% on average. Its competing phases and elements may have used any of our builds. Put on one zero, their energies agreed within 0.13 meV per atom in nine of ten, but about one magnetic run in fifty ended in another state."}, "notes": ["The hull is built from a list of measured and predicted phases of these elements, in the same method. Most of those were relaxed by a learned potential and then loosely by DFT, which in a few left the potential's cell as it was.", "In our tests the cohesive energies of 22 transition metals missed by 0.4 eV per atom on average, and a compound carries its elements' errors in proportion.", "The states at the Fermi level are averaged over about 0.1 eV.", "The formation energy is relative to double hcp La, fcc Cu and fcc Ag.", "Our list of phases has no other structure of this formula, so none was compared."], "values": {"formation_energy_eV_per_atom": -0.226, "energy_above_hull_meV_per_atom": 22, "cohesive_energy_eV_per_atom": 3.79, "band_gap_eV": 0.0, "states_at_fermi_level_per_eV_per_atom": 0.63, "unenhanced_sommerfeld_coefficient_mJ_per_K2_per_mol_of_atoms": 1.5, "density_g_per_cm3": 7.8, "volume_Å3_per_atom": 22.02, "magnetic_order": "none", "dimensions_of_bonding": 3, "is_polar": false, "nearest_neighbours_Å": {"Cu–Cu": 2.51, "Cu–Ag": 2.69, "La–Cu": 3.02}, "neighbours": {"La": "5 Cu (1 at 3.02, 2 at 3.03 and 2 at 3.22 Å), 6 Ag at 3.20 to 3.66 Å and 4 La (1 at 3.78, 1 at 3.84 and 2 at 3.94 Å)", "Cu": "1 Cu at 2.51 Å, 3 Ag (2 at 2.69 and 1 at 2.83 Å) and 5 La (1 at 3.02, 2 at 3.03 and 2 at 3.22 Å)", "Ag": "3 Cu (2 at 2.69 and 1 at 2.83 Å), 3 Ag (1 at 3.16 and 2 at 3.25 Å) and 6 La at 3.20 to 3.66 Å"}, "lowest_mixture_of_other_formulas": [{"formula": "LaAg2", "space_group": "Imma", "share_of_atoms": 0.5, "formation_energy_eV_per_atom": -0.3, "structure_is_from": "the Materials Project"}, {"formula": "LaCu2", "space_group": "P6/mmm", "share_of_atoms": 0.5, "formation_energy_eV_per_atom": -0.195, "structure_is_from": "the Materials Project"}], "energy_above_that_mixture_meV_per_atom": 22}, "structure": {"cell": {"a": 10.288, "b": 4.292, "c": 7.383, "beta": 125.84}, "sites": [["La", "4i", 0.0559, 0, 0.2975], ["Cu", "4i", 0.3601, 0, 0.3237], ["Ag", "4i", 0.3176, 0, 0.9084]], "relaxed_in": "r²SCAN", "before_relaxation": {"source": "a calculated one from the Alexandria database", "space_group": "C2/m", "cell": {"a": 10.419, "b": 4.279, "c": 7.442, "beta": 125.53}, "sites": [["La", "4i", 0.0553, 0, 0.2992], ["Cu", "4i", 0.3597, 0, 0.3275], ["Ag", "4i", 0.3204, 0, 0.9096]]}}, "notes_on_the_results": {"notes": ["DFT reaches this structure both by itself and after a learned potential has taken the relaxation's first steps. No distortion of lower symmetry was looked for, except any that an order of spins or orbitals brings, so the crystal may be unstable against one.", "The relaxed crystal is itself among the listed phases, one built by analogy with a form of NdCuAg.", "No lower state came from starting with parallel or opposed spins."]}, "run_times": {"relaxation_and_ground_state": ["The learned potential PET-MAD, first guess at the structure, which DFT may not use (6 atoms): 15 s on 4 vCPUs (AMD EPYC).", "r²SCAN single point, 8 runs (6 atoms): from 11 s (72 k-points, spin-polarised) to 32 s (256 k-points, spin-polarised, light settings) on 4 vCPUs (AMD EPYC), summing to 2.5 min.", "r²SCAN single point, 4 runs (12 atoms, 128 k-points, spin-polarised, light settings): 12 to 21 s each on 16 vCPUs (AMD EPYC), summing to 62 s.", "r²SCAN relaxation, 2 runs (6 atoms): 9 s (288 k-points, 4 steps) and 14 s (300 k-points, 8 steps) on 16 vCPUs (AMD EPYC).", "r²SCAN relaxation (6 atoms, 135 k-points, 4 steps): 15 s on 4 vCPUs (AMD EPYC).", "r²SCAN single point with band energies (6 atoms, 384 k-points, bands at 432 k-points): 12 s on 16 vCPUs (AMD EPYC).", "Together these used 38 vCPU-minutes."]}}